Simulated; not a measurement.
{"formula": "Sc6PdAs2Se3", "space_group": "C2/m", "property": "orbital make-up of the electronic states", "method": {"name": "r²SCAN, with Löwdin's projections of the states", "program": "our DFT code", "known_error": "In our tests on 61 crystals, our DFT code and VASP agreed within 0.05 eV on a centre and 1 point on a share nine times in ten, but another choice of orbitals often changes a share by 10 to 60% of itself, and typically moves a centre by 0.1 eV, or by 0.3 for an early metal's d and 0.7 for a metal's p."}, "notes": ["Our DFT code projects the states on free atoms' orbitals, made orthogonal by Löwdin's method, and our own script averages over energy, so counts and shares are approximate.", "A shell's centre is the mean energy of the middle 80% of its filled states, over all its element's atoms, and its marks are the means around their 10% and 90% points. Its count includes its share of the bonds, so a formally empty shell has one too.", "Energies are from the Fermi level, and states are counted down to −12 eV, or −17 for Sc 3d, As 4s, As 4p and Se 4p. A shell may have gaps between its marks, so its centre is a mean and needn't be a level. Weight in a distant band can pull a mark far out, and the centre too.", "Densities of states are of both spins, and are converged to about 5%, except beside narrow peaks and in dips. Those at the Fermi level are averaged over about 0.1 eV, so beside a steep edge they take in its tail.", "The rest of the states lies in shells that aren't named, such as most elements' outer s, or in no orbital, as between the atoms. Most metals' empty p shells aren't projected on, so their neighbours' counts and shares take in part of that weight.", "The d shell of Sc is wide enough to take in part of the neighbours' states, so its weight in the filled states and at the Fermi level can be too high.", "These states are calculated without spin–orbit coupling, which would split Se 4p."], "structure": {"cell": {"a": 16.937, "b": 3.835, "c": 7.782, "beta": 103.89}, "sites": [["Sc", "4i", 0.1658, 0, 0.0896], ["Sc", "4i", 0.1706, 0, 0.5754], ["Sc", "4i", 0.4985, 0, 0.7576], ["Pd", "2a", 0, 0, 0], ["As", "4i", 0.3343, 0, 0.6678], ["Se", "2c", 0, 0, 0.5], ["Se", "4i", 0.3318, 0, 0.1681]], "relaxed_in": "r²SCAN", "starting_structure": "a calculated one from the Alexandria database"}, "values": {"filled_shells": {"Sc 3d": {"electrons_per_atom": 1.9, "centre_eV": -2.88, "lower_mark_eV": -7.5, "upper_mark_eV": -0.2}, "Pd 4d": {"electrons_per_atom": 9.3, "centre_eV": -3.65, "lower_mark_eV": -4.3, "upper_mark_eV": -2.9}, "As 4s": {"electrons_per_atom": 1.6, "centre_eV": -11.52, "lower_mark_eV": -11.9, "upper_mark_eV": -10.5}, "As 4p": {"electrons_per_atom": 4.1, "centre_eV": -3.35, "lower_mark_eV": -5.2, "upper_mark_eV": -2.2}, "Se 4p": {"electrons_per_atom": 4.8, "centre_eV": -4.76, "lower_mark_eV": -6.0, "upper_mark_eV": -3.2}}, "states_at_the_fermi_level_per_eV_per_atom": 0.52, "mean_states_per_eV_per_atom_in_ranges_from_the_fermi_level": {"−1.5 to 0 eV": 0.22, "−0.3 to 0 eV": 0.48, "0 to 0.3 eV": 0.52, "0 to 1.5 eV": 0.74}, "shares_at_the_fermi_level_percent": {"Sc 3d": 80, "Se 4p": 3, "As 4p": 2, "Pd 4d": 2, "the rest": 13}, "states_at_the_fermi_level_per_eV_per_atom_of_its_element": {"Sc 3d": 0.83, "Pd 4d": 0.095, "As 4s": 0.003, "As 4p": 0.055, "Se 4p": 0.061}}, "ground_state": {"method": "r²SCAN", "program": "our DFT code", "energy_above_hull_meV_per_atom": 67, "magnetic_order": "none"}, "notes_on_the_results": {"notes": ["Within 1.5 eV of the Fermi level the density of states, per eV and atom and averaged over about 0.1 eV, is highest (1.37) at the upper end of that range. Unaveraged, it is under 0.002, as in a gap or a very light band, from about −1.53 to −0.98 eV."]}, "run_times": {"this_property": ["Our DFT code, r²SCAN single point with density of states (12 atoms, 500 k-points, 2,916-point k-mesh for the density of states): 77 s on 16 vCPUs (AMD EPYC)."]}}